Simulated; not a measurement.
{"subject": "Segregation of S in place of Si to the (114)[1-10] symmetric tilt boundary of MoSi2 (C11b)", "series": ["Guests in place of Si at the (114)[1-10] symmetric tilt boundary of MoSi2 (C11b), in which the guest changes", "S in place of Si at the grain boundaries of MoSi2 (C11b), in which the boundary changes"], "method": "Plane-wave PAW r²SCAN, at a cutoff of 450 eV, with no spin–orbit coupling, zero-point energy or entropy. The periodic cell has 144 sites and one guest for every 0.81 nm² of the boundary, 9.1 Å from its images. Its size is fixed, and its second boundary, whose atoms are held, is 12.0 Å away. The learned potential PET-MAD proposed forms at the boundary from 63 starts. r²SCAN relaxed 7 of those forms, mostly the likeliest to be lowest. The perfect crystal, in a cell of 81 sites, was searched likewise. Throughout, the perfect crystal included, the guest replaces one Si atom. It may prefer another sort of site, which isn't compared here. A guest beside a vacancy wasn't tried, and a large one may lie lower there. Relaxations ran to 0.015 eV/Å, looser than the program's default, on 4 k-points with a Gaussian smearing of 0.25 eV. Each energy is a single point on 29 k-points, at a smearing of 0.15 eV, with a search for lower electronic states, extrapolated to no smearing. In those the program solves a few k-points and interpolates to the rest, which isn't its default, and the search's trials take a coarser mesh. The other cells' meshes are about as dense. The other methods are such single points on r²SCAN's lowest structures, scaled to their own volume of MoSi2: PBEsol (300 eV, lengths × 0.9978) and RPBE (300 eV, lengths × 1.0101). Neighbours are an element's atoms up to 1.25 times as far as its nearest. A segregation energy is a form's energy less that of the guest's lowest form in the perfect crystal, so a negative one means that the boundary binds it. The perfect crystal's lowest form was also relaxed in r²SCAN in a cell of 432 sites. That changes its lowest energy by -0.15 eV in r²SCAN, -0.11 eV in PBEsol and -0.08 eV in RPBE, and the segregation energies count from there. Whether the guest would dissolve or precipitate isn't tested.", "known_errors": "In our tests on 6 cases in conducting compounds, twice the area moved the lowest segregation energy by 0.03 eV on average (3% of the mean size, and at most 0.05 eV), and the change in the work of separation by 0.02 eV on average (2% of the mean size, and at most 0.03 eV). Harder searches on other potentials found a form over 0.05 eV lower, in the bulk or at the boundary, in 1 of 20 random cases, and on the faces in 1 of 20. The wider cells were of NiAl, RuAl and TiN, the searches were in those, ZrN and TaN, and neither had a silicide or an antisite. In MoSi2 and WSi2 a defect's energy can converge slowly with the cell's size. So a weak binding's sign may differ at a lower coverage. ", "lab_check": "Too few measurements could be compared to pass or fail our segregation energies in conducting compounds. Against the only one, a loosely measured free energy in NiAl, r²SCAN bound the guest too strongly, by 438% of the measured size.", "clean_boundary": {"method": "r²SCAN", "crystal": "C11b", "disorientation_deg": 81.73, "energy_J_m2": 1.927, "excess_volume_A": 0.18, "work_of_separation_J_m2": 3.55, "roomiest_hole_radius_A": 2.0, "roomiest_hole_radius_in_the_bulk_A": 1.73, "repeat_in_coincidence_cells": 1, "found_by": "A search of 1,201 trials on interatomic potentials, ranked by the learned PET-MAD, varied the grains' slide, the boundary's number of atoms and its repeat, at the crystal's composition. r²SCAN relaxed the lowest candidates, and this is the lowest of those that ended soundly, or the simplest that ties with it."}, "in_the_perfect_crystal": [{"form": "in place of Si", "r²SCAN": {"site_without_the_guest": {"neighbours": "9 Si at a mean 2.88 Å and 5 Mo at a mean 2.60 Å", "Voronoi_volume_A3": 13.4}, "guest_to_neighbours_A": {"Mo": [2.54, 2.54, 2.54, 2.54, 2.64], "Si": [2.62, 2.72, 2.72, 2.72, 2.72, 3.22, 3.22, 3.22, 3.22]}, "guest_Voronoi_volume_A3": 13.6, "largest_move_of_the_host_A": 0.09, "guest_Bader_charge_e": -0.89}}], "at_the_boundary": [{"form": "in place of Si, 1.0 Å from the plane (the roomiest site)", "such_places_per_nm2": 3.69, "r²SCAN": {"site_without_the_guest": {"neighbours": "3 Si at a mean 2.56 Å and 5 Mo at a mean 2.65 Å", "Voronoi_volume_A3": 14.9}, "guest_off_that_site_A": 0.49, "guest_to_neighbours_A": {"Mo": [2.31, 2.38, 2.39], "Si": [2.35, 2.78, 2.93]}, "guest_Voronoi_volume_A3": 14.9, "largest_move_of_the_host_A": 0.18, "guest_Bader_charge_e": -0.99, "segregation_energy_eV": -1.19}}, {"form": "in place of Si, 2.0 Å from the plane", "such_places_per_nm2": 3.69, "r²SCAN": {"site_without_the_guest": {"neighbours": "5 Mo at a mean 2.62 Å and 8 Si at a mean 2.91 Å", "Voronoi_volume_A3": 14.4}, "guest_to_neighbours_A": {"Mo": [2.41, 2.47, 2.48, 2.66, 2.83], "Si": [2.81, 2.83, 2.83, 2.84, 3.01, 3.21, 3.22, 3.27, 3.29, 3.47]}, "guest_Voronoi_volume_A3": 14.8, "largest_move_of_the_host_A": 0.09, "guest_Bader_charge_e": -0.88, "segregation_energy_eV": -0.88}}, {"form": "in place of Si, 0.2 Å from the plane", "such_places_per_nm2": 3.69, "r²SCAN": {"site_without_the_guest": {"neighbours": "5 Si at a mean 2.47 Å and 3 Mo at a mean 2.55 Å", "Voronoi_volume_A3": 13.2}, "guest_off_that_site_A": 0.32, "guest_to_neighbours_A": {"Si": [2.29, 2.46, 2.48, 2.81, 2.83], "Mo": [2.33, 2.43, 2.51]}, "guest_Voronoi_volume_A3": 13.4, "largest_move_of_the_host_A": 0.19, "guest_Bader_charge_e": -1.19, "segregation_energy_eV": -0.85}}, {"form": "in place of Si, 1.6 Å from the plane", "such_places_per_nm2": 3.69, "r²SCAN": {"site_without_the_guest": {"neighbours": "6 Si at a mean 2.61 Å and 4 Mo at a mean 2.60 Å", "Voronoi_volume_A3": 13.4}, "guest_to_neighbours_A": {"Si": [2.37, 2.5, 2.62, 2.88, 2.89, 2.93], "Mo": [2.37, 2.5, 2.55]}, "guest_Voronoi_volume_A3": 14.0, "largest_move_of_the_host_A": 0.22, "guest_Bader_charge_e": -1.07, "segregation_energy_eV": -0.74}}, {"form": "in place of Si, 0.7 Å from the plane", "such_places_per_nm2": 3.69, "r²SCAN": {"site_without_the_guest": {"neighbours": "6 Si at a mean 2.61 Å and 4 Mo at a mean 2.59 Å", "Voronoi_volume_A3": 13.4}, "guest_to_neighbours_A": {"Mo": [2.38, 2.47, 2.59, 2.66], "Si": [2.41, 2.56, 2.58, 2.69, 2.91, 2.99]}, "guest_Voronoi_volume_A3": 13.7, "largest_move_of_the_host_A": 0.18, "guest_Bader_charge_e": -1.01, "segregation_energy_eV": -0.54}}, {"form": "in place of Si, 3.5 Å from the plane", "such_places_per_nm2": 3.69, "r²SCAN": {"site_without_the_guest": {"neighbours": "5 Si at a mean 2.60 Å and 5 Mo at a mean 2.61 Å", "Voronoi_volume_A3": 13.3}, "guest_to_neighbours_A": {"Mo": [2.46, 2.52, 2.54, 2.59, 2.64], "Si": [2.59, 2.66, 2.72, 2.72, 2.75, 3.21, 3.22, 3.23, 3.23]}, "guest_Voronoi_volume_A3": 13.5, "largest_move_of_the_host_A": 0.12, "guest_Bader_charge_e": -0.9, "segregation_energy_eV": -0.35}}, {"form": "in place of Si, 1.7 Å from the plane (the tightest site)", "such_places_per_nm2": 3.69, "r²SCAN": {"site_without_the_guest": {"neighbours": "5 Si at a mean 2.57 Å and 5 Mo at a mean 2.61 Å", "Voronoi_volume_A3": 13.1}, "guest_to_neighbours_A": {"Si": [2.4, 2.51, 2.55, 2.82, 2.95], "Mo": [2.48, 2.49, 2.54, 2.56, 2.78]}, "guest_Voronoi_volume_A3": 13.4, "largest_move_of_the_host_A": 0.1, "guest_Bader_charge_e": -1.02, "segregation_energy_eV": -0.14}}], "lowest_form": {"segregation_energy_eV": {"r²SCAN": -1.19, "PBEsol": -1.05, "RPBE": -1.15}, "agreement": "The methods agree on the sign. In r²SCAN, PBEsol and RPBE the boundary binds the guest. They span 0.14 eV, or 12% of the largest."}, "cohesion": {"method": "The cell is parted at the weakest cut that was found for the clean boundary (others may be as weak) by 13 Å of vacuum, with a dipole correction, and relaxed. The change in the work of separation is the guest's energy on the faces less that in its lowest form at the boundary (Rice and Wang's measure), so a positive one strengthens it and a negative one embrittles it. This is ideal brittle parting, with no plasticity, and it matters only as far as the guest gathers there. r²SCAN relaxed 6 of the potential's forms on the faces.", "lab_check": "Too few measurements could be compared to pass or fail our changes to cohesion in conducting compounds. r²SCAN had the right sign for 0 of 2 guests that mechanical tests find to strengthen NiAl's boundaries, or for 2 of 2 with the guest left where the cut finds it. No other compound was checked.", "doubts": ["Some of these results are doubtful; see the notes after them."], "with_the_guest_in_its_lowest_form_on_or_just_under_either_face": {"form": "0.7 Å beyond the outermost plane of a face that ends in Mo and Si, with one Si site left empty 2.2 Å away", "r²SCAN": {"site_without_the_guest": {"neighbours": "4 Si at a mean 2.62 Å and 2 Mo at a mean 2.52 Å"}, "guest_off_that_site_A": 2.24, "guest_to_neighbours_A": {"Si": [2.21, 2.6], "Mo": [2.57, 2.8]}, "largest_move_of_the_host_A": 0.3, "guest_Bader_charge_e": -1.09, "change_in_work_function_eV": 0.26, "segregation_energy_eV": -3.17}, "change_in_work_of_separation_eV_per_guest": {"r²SCAN": -1.99, "PBEsol": -1.62, "RPBE": -1.81}, "at_this_coverage": {"r²SCAN": {"J_m2": -0.39, "percent_of_the_clean_work": -11.1}}, "agreement": "The methods agree on the sign. In r²SCAN, PBEsol and RPBE it lowers the work of separation of the boundary. They span 0.37 eV, or 19% of the largest."}, "with_the_guest_left_where_that_cut_finds_it": {"form": "in place of Si, in the outermost plane of a face", "r²SCAN": {"site_without_the_guest": {"neighbours": "2 Si at a mean 2.52 Å and 3 Mo at a mean 2.62 Å"}, "guest_to_neighbours_A": {"Mo": [2.49, 2.52, 2.6], "Si": [2.61, 2.7, 3.14, 3.17]}, "largest_move_of_the_host_A": 0.39, "guest_Bader_charge_e": -0.84, "change_in_work_function_eV": -0.21, "segregation_energy_eV": -2.83}, "change_in_work_of_separation_eV_per_guest": {"r²SCAN": -1.64, "PBEsol": -1.5, "RPBE": -1.53}, "at_this_coverage": {"r²SCAN": {"J_m2": -0.32, "percent_of_the_clean_work": -9.1}}, "agreement": "The methods agree on the sign. In r²SCAN, PBEsol and RPBE it lowers the work of this parting, which isn't the easiest. They span 0.14 eV, or 9% of the largest."}, "notes_on_the_results": {"doubts": ["Relaxed again without the guest, the host of the form that the cut leaves ends in another form, 0.40 eV below the clean parted cell in r²SCAN. The guest's energies there count from that host. If it takes that form only once the guest has gone, they're too high by as much.", "In r²SCAN, on the faces, the cell without the guest is magnetic, which may be an artefact.", "So its faces are metastable, and the value of a guest that disturbs them is unsure by up to about 0.4 eV."]}}, "structure": {"about": "The lowest form at the boundary, relaxed in r²SCAN, in Å, from the guest outwards. The boundary is normal to z.", "cell": [[6.792, -5.982, 0.0], [6.792, 5.982, 0.0], [0.0, 0.0, 24.034]], "atoms": "S 0.00 0.00 0.00; Mo -1.33 0.57 -1.80; Si 2.09 -1.04 -0.22; Mo -1.77 0.65 1.47; Mo 0.59 2.31 -0.10; Si -2.49 -1.17 -0.39; Si 0.48 1.48 2.48; Si 0.44 -2.84 1.14; Si 0.90 1.35 -2.66; Mo 2.74 0.72 1.53; Mo 0.46 -1.07 3.03; Si -1.77 -1.87 1.98; Si 0.63 -2.93 -1.30; Si -1.38 -2.00 -2.28; Mo 0.84 -1.17 -3.21; Mo 3.14 0.60 -1.68; Si -1.71 2.97 -1.32; Si 2.70 -1.85 2.01; Si -1.88 3.18 1.09; Mo -1.68 -3.54 -0.09; Si 3.09 -1.95 -2.21; Si -4.28 -0.03 0.43; Si -1.80 -0.19 3.93; Si 2.72 3.18 1.09; Si 2.90 3.01 -1.30; Si -1.41 -0.30 -4.18; Mo 2.73 -3.49 -0.02; Si 0.47 4.07 1.98; Si -1.40 2.26 -3.71; Si -1.80 2.36 3.48; Si -3.69 1.36 -2.53; Si 0.89 3.99 -2.27; Si -0.23 4.75 -0.38; Si 2.72 -0.18 3.95; Si 4.80 -0.04 0.44; Mo -3.68 -1.16 -3.17; Si -4.10 1.52 2.44; Si 0.45 0.67 4.96; Si 2.72 2.38 3.50; Si 0.45 -3.63 3.51; Mo -4.08 -1.03 2.93; Si 3.12 -0.29 -4.13; Si 0.86 0.56 -5.15; Si 0.86 -3.73 -3.68; Si 3.14 2.25 -3.69; Si -1.41 -4.64 -2.57; Mo 0.45 3.23 4.42; Mo -1.82 -2.75 4.43; Mo 0.39 -5.32 1.49; Mo -1.41 -2.88 -4.64; Mo 0.86 3.11 -4.64; Si 4.96 1.51 2.47; Si 0.45 -1.89 5.41; Mo 4.98 -1.06 2.95; Mo 2.72 -2.76 4.44; Si 0.86 -2.01 -5.61; Mo -5.93 0.60 -1.67; Mo 3.11 -2.87 -4.63; Si -3.67 0.57 -5.12; Mo 5.37 -1.18 -3.16; Mo -1.82 1.52 5.90; Si -4.08 0.67 4.94; Mo -1.40 1.41 -6.14; Mo 2.71 1.52 5.92; Si -1.82 -1.05 6.44; Si -1.40 -1.17 -6.64; Si -3.67 -2.00 -5.60; Si -1.41 3.98 -5.59; Si -1.82 4.08 5.41; Mo 3.13 1.41 -6.13; Si -4.08 -1.89 5.41; Si 4.98 0.67 4.94; Si 2.71 -1.05 6.44; Si -5.94 -0.28 -4.12; Si 0.45 2.36 6.91; Si 3.12 -1.16 -6.62; Mo 0.45 -4.47 5.91; Mo 0.45 -0.18 7.41; Si 5.38 0.56 -5.12; Si -6.34 -0.20 3.92; Si 0.86 2.25 -7.10; Mo 0.86 -0.31 -7.61; Mo 0.86 -4.58 -6.12; Si -1.82 -3.62 6.91; Si 0.45 4.93 6.44; Si -1.41 -3.74 -7.09; Si 0.86 4.82 -6.62; Si -3.67 2.25 -7.08; Si -4.08 2.36 6.91; Si 0.45 -2.77 7.91; Mo -3.66 -0.31 -7.60; Mo -4.08 -0.18 7.40; Si -1.82 0.68 8.34; Si 0.85 -2.87 -8.11; Si -1.41 0.56 -8.55; Si -1.82 3.21 7.90; Si -1.41 3.11 -8.11; Si 2.70 0.68 8.34; Mo 4.98 -0.18 7.40; Si 2.71 3.21 7.90; Si 3.12 0.56 -8.54; Mo -1.81 -1.89 8.84; Si 3.12 3.11 -8.11; Mo 5.39 -0.31 -7.60; Mo -1.41 -2.02 -9.08; Mo 2.72 -1.89 8.84; Si 0.44 1.58 9.45; Si 0.87 1.41 -9.59; Mo 0.45 4.09 8.84; Mo 3.12 -2.01 -9.08; Si 0.41 -1.07 9.76; Si 0.44 -5.30 8.35; Mo 0.86 3.97 -9.08; Si 0.82 -1.17 -10.04; Si -3.66 1.41 -9.58; Si -5.93 0.56 -8.54; Si -4.09 1.58 9.45; Si -4.12 -1.07 9.76; Si -1.40 -4.57 -9.59; Mo -1.85 2.33 10.34; Si -3.70 -1.17 -10.03; Si 4.97 1.58 9.45; Si -1.61 -0.10 10.72; Mo -1.37 2.24 -10.53; Mo 2.68 2.33 10.34; Mo 0.41 -3.66 10.34; Si 4.94 -1.07 9.76; Si -1.43 -0.27 -10.94; Si 2.92 -0.10 10.72; Mo 0.90 -3.74 -10.53; Mo 3.16 2.24 -10.53; Si 3.10 -0.27 -10.94; Si 5.35 -1.17 -10.03; Si 1.46 -1.89 11.69; Mo 0.71 0.51 11.94; Si 1.04 2.98 -11.61; Si -1.22 -3.00 -11.61; Si -3.07 -1.89 11.69; Si -6.14 -0.10 10.72; Si -0.81 4.10 11.69; Si 3.31 -3.00 -11.61; Si -5.95 -0.27 -10.94; Mo -3.82 0.51 11.94; Mo 5.23 0.51 11.94"}, "run_times": ["relaxations with the learned potential PET-MAD, which propose the guest's sites, 3 runs (81 to 144 atoms): 40 to 425 s each on 16 vCPUs (AMD EPYC, Intel Xeon).", "r²SCAN relaxation, 20 runs (81 to 144 atoms): 43 to 4,284 s each on 8 vCPUs (AMD EPYC, Intel Xeon).", "r²SCAN single point, with a search for lower electronic states, in the DFT code, 4 runs (81 atoms): 231 to 327 s each on 8 vCPUs (AMD EPYC).", "PBEsol stresses of the perfect crystal, for its lattice, in the DFT code (3 atoms): 20 s on 16 vCPUs (AMD EPYC).", "PBEsol single point, with a search for lower electronic states, in the DFT code, 4 runs (81 atoms): 78 to 132 s each on 8 vCPUs (AMD EPYC).", "RPBE stresses of the perfect crystal, for its lattice, in the DFT code (3 atoms): 19 s on 16 vCPUs (AMD EPYC).", "RPBE single point, with a search for lower electronic states, in the DFT code, 4 runs (81 atoms): 99 to 123 s each on 8 vCPUs (AMD EPYC).", "r²SCAN single point, with a search for lower electronic states, in the DFT code, 6 runs (144 to 432 atoms): 26 to 70 s each on one H100.", "r²SCAN single point, with a search for lower electronic states, in the DFT code, 7 runs (144 atoms): 321 to 470 s each on 16 vCPUs (AMD EPYC).", "PBEsol single point, with a search for lower electronic states, in the DFT code (144 atoms): 174 s on 16 vCPUs (AMD EPYC).", "PBEsol single point, with a search for lower electronic states, in the DFT code, 3 runs (144 atoms): 15 to 22 s each on one H200.", "RPBE single point, with a search for lower electronic states, in the DFT code (144 atoms): 294 s on 16 vCPUs (Intel Xeon).", "RPBE single point, with a search for lower electronic states, in the DFT code, 5 runs (144 to 432 atoms): 19 to 36 s each on one H100.", "r²SCAN relaxation, in which at least one calculation stopped for want of memory, 5 runs: 960 to 2,264 s each on 8 vCPUs (AMD EPYC, Intel Xeon).", "r²SCAN relaxation, 5 runs (144 atoms): 27 to 58 s each on one H200.", "r²SCAN single point, with a search for lower electronic states, in the DFT code (144 atoms): 55 s on one H200.", "RPBE single point, with a search for lower electronic states, in the DFT code, 2 runs (144 atoms): 27 to 39 s each on one H200.", "PBEsol single point, with a search for lower electronic states, in the DFT code, 4 runs (144 to 432 atoms): 21 to 38 s each on one H100.", "rev-vdW-DF2 stresses of the perfect crystal, for its lattice, in the DFT code (3 atoms): 36 s on 16 vCPUs (Intel Xeon).", "rev-vdW-DF2 single point, with a search for lower electronic states, in the DFT code, 2 runs (81 atoms): 99 to 112 s each on 8 vCPUs (AMD EPYC).", "r²SCAN relaxation (432 atoms): 24 s on one H100.", "rev-vdW-DF2 single point, with a search for lower electronic states, in the DFT code, 2 runs (432 atoms): 23 to 34 s each on one H100."]}